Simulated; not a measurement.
{"formula": "BaSrAuSi3", "space_group": "Fmmm", "property": "orbital make-up of the electronic states", "method": {"name": "r²SCAN, with Löwdin's projections of the states", "program": "our DFT code", "known_error": "In our tests on 61 crystals, our DFT code and VASP agreed within 0.05 eV on a centre and 1 point on a share nine times in ten, but another choice of orbitals often changes a share by 10 to 60% of itself, and typically moves a centre by 0.1 eV, or by 0.3 for an early metal's d and 0.7 for a metal's p."}, "notes": ["Our DFT code projects the states on free atoms' orbitals, made orthogonal by Löwdin's method, and our own script averages over energy, so counts and shares are approximate.", "A shell's centre is the mean energy of the middle 80% of its filled states, over all its element's atoms, and its marks are the means around their 10% and 90% points. Its count includes its share of the bonds, so a formally empty shell has one too.", "Energies are from the Fermi level, and states are counted down to −12 eV, or −17 for Ba 5p and Si 3p. A shell may have gaps between its marks, so its centre is a mean and needn't be a level. Weight in a distant band can pull a mark far out, and the centre too.", "Densities of states are of both spins, and are converged to about 5%, except beside narrow peaks and in dips. Those at the Fermi level are averaged over about 0.1 eV, so beside a steep edge they take in its tail.", "The rest of the states lies in shells that aren't named, such as most elements' outer s, or in no orbital, as between the atoms. Most metals' empty p shells aren't projected on, so their neighbours' counts and shares take in part of that weight.", "The empty d shells of Ba and Sr are projected on for the shares, and not for the counts.", "The d shells of Ba and Sr are wide enough to take in part of the neighbours' states, so their weight at the Fermi level can be too high.", "These states are calculated without spin–orbit coupling, which would split Au 5d and Ba 5p."], "values": {"filled_shells": {"Ba 5p": {"electrons_per_atom": 6.0, "centre_eV": -13.41, "lower_mark_eV": -13.6, "upper_mark_eV": -12.1}, "Au 5d": {"electrons_per_atom": 9.7, "centre_eV": -5.21, "lower_mark_eV": -6.3, "upper_mark_eV": -4.0}, "Si 3p": {"electrons_per_atom": 3.4, "centre_eV": -2.86, "lower_mark_eV": -7.2, "upper_mark_eV": -0.7}}, "states_at_the_fermi_level_per_eV_per_atom": 0.13, "mean_states_per_eV_per_atom_in_ranges_from_the_fermi_level": {"−1.5 to 0 eV": 0.42, "−0.3 to 0 eV": 0.27, "0 to 0.3 eV": 0.13, "0 to 1.5 eV": 0.31}, "shares_at_the_fermi_level_percent": {"Si 3p": 46, "Sr 4d": 21, "Ba 5d": 19, "Au 5d": 3, "the rest": 11}, "states_at_the_fermi_level_per_eV_per_atom_of_its_element": {"Ba 5d": 0.15, "Sr 4d": 0.17, "Au 5d": 0.025, "Si 3p": 0.12}}, "structure": {"cell": {"a": 8.45, "b": 9.748, "c": 14.563}, "sites": [["Ba", "8h", 0, 0.2478, 0], ["Sr", "8f", 0.25, 0.25, 0.25], ["Au", "8i", 0, 0, 0.3314], ["Si", "8i", 0, 0, 0.1636], ["Si", "16n", 0.2457, 0, 0.0827]], "relaxed_in": "r²SCAN", "starting_structure": "a calculated one from the Open Quantum Materials Database"}, "ground_state": {"method": "r²SCAN", "program": "our DFT code", "energy_above_hull_meV_per_atom": 6, "magnetic_order": "none"}, "notes_on_the_results": {"notes": ["Within 1.5 eV of the Fermi level the density of states, per eV and atom and averaged over about 0.1 eV, is highest (0.67) at the lower end of that range. Within 1.5 eV of the Fermi level it is lowest (0.12) at +0.10 eV."]}, "run_times": {"this_property": ["Our DFT code, r²SCAN single point with density of states, 2 runs (12 atoms, 6×6×6 k-mesh, 11×11×11 k-mesh for the density of states): 31 to 37 s each on 16 vCPUs (AMD EPYC).", "Of these, the runs added for the analysis of the shells (methods run: r²SCAN) used 8.3 vCPU-minutes.", "Of these, the runs added for the analysis of the Fermi level (methods run: r²SCAN) used 9.9 vCPU-minutes.", "A calculation may also rest on runs that weren't added for it."]}}